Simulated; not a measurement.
{"formula": "C5H9EuN2O8", "space_group": "C222_1", "property": "effective masses", "method": {"name": "HSE06 without spin–orbit coupling or phonons, as the bare bands' conductivity masses, averaged over each edge's carriers at 300 K", "program": "dft"}, "notes": ["Spin–orbit coupling on its heavy atoms can change the masses markedly.", "Coordinates of k are in the reciprocal axes of the conventional cell.", "The remaining notes are on the crystal's structure and ground state.", "r²SCAN puts Eu's filled 4f levels too high, which narrows the gap of a compound of divalent Eu or closes it, and its volume can be 5% too small. It also binds trivalent Eu too weakly, by about 0.6 eV for each Eu atom beyond its usual error, in our test against measurement.", "Beside the open 4f shell of trivalent Ce, Eu or Yb, the gap in r²SCAN+rVV10 usually opens at the 4f levels, and was 4 to 8 times too narrow in our tests on five oxides.", "r²SCAN+rVV10 can choose the wrong magnetic order, or give one to a crystal that really has none."], "caution": "Some of these results are doubtful; see the notes after them.", "values": {"electron_mass_mₑ": "over 50", "electron_density_of_states_mass_mₑ": 16, "effective_density_of_conduction_states_at_300_K_per_cm3": 1.6e+21, "hole_mass_mₑ": 5.3, "hole_mass_in_the_lightest_direction_mₑ": 2.7, "hole_mass_in_the_heaviest_direction_mₑ": 15, "hole_density_of_states_mass_mₑ": 3.6, "effective_density_of_valence_states_at_300_K_per_cm3": 1.7e+20}, "structure": {"cell": {"a": 6.692, "b": 18.586, "c": 8.54}, "sites": [["N", "8c", 0.1391, 0.0591, 0.3315], ["H", "4a", 0.2608, 0, 0], ["H", "4b", 0, 0.1502, 0.25], ["H", "4b", 0, 0.8111, 0.25], ["H", "8c", 0.1578, 0.0047, 0.3268], ["H", "8c", 0.2042, 0.214, 0.0471], ["H", "8c", 0.2345, 0.09, 0.3963], ["Eu", "4b", 0, 0.3564, 0.25], ["C", "4a", 0.426, 0, 0], ["C", "4b", 0, 0.0916, 0.25], ["C", "4b", 0, 0.8705, 0.25], ["C", "8c", 0.2348, 0.26, 0.9682], ["O", "8c", 0.0158, 0.4522, 0.0753], ["O", "8c", 0.1613, 0.0979, 0.7806], ["O", "8c", 0.1772, 0.321, 0.0116], ["O", "8c", 0.1749, 0.2521, 0.3422]], "relaxed_in": "r²SCAN+rVV10", "starting_structure": "a measured one from the Crystallography Open Database"}, "ground_state": {"method": "r²SCAN+rVV10", "program": "dft", "energy_above_hull_meV_per_atom": 131, "magnetic_order": "ferromagnetic", "kind_of_order_is_decided_in_this_method": false}, "notes_on_the_results": {"notes": ["Electrons at 300 K, from the DFT code's levels in HSE06, without spin–orbit coupling, which isn't set up here for magnets. The sums are on a k-mesh of 960 points, which is filled where there are carriers. HSE06's levels were found at 193 distinct points, and give a gap of 3.56 eV. The electrons lie in valleys near k = (0.3, 1, 0).", "Over all their valleys, the conductivity mass is 110 mₑ along c, 110 along b and 120 along a, with a harmonic mean of 110. The density-of-states mass is 16.1 mₑ, and so the complexity factor is 0.1, which is that mass over the conductivity mass's harmonic mean in all three directions, both unrounded, to the power 3/2. Somewhere among the calculated states within 0.1 eV of the edge, the band meets the next of its spin.", "A mass over 50 mₑ is only rough.", "The electrons' edge is of the majority spin. The density-of-states mass is that of one band with both spins which would hold as many carriers. The masses are averaged over any magnetic domains, with the moments held in their order, which a real crystal may have lost at 300 K.", "HSE06 may put europium's filled 4f states too high, and so narrow the gap.", "Holes at 300 K, from the DFT code's levels in HSE06, without spin–orbit coupling, which isn't set up here for magnets. The sums are on a k-mesh of 512 points, which is filled where there are carriers. HSE06's levels were found at 105 distinct points, and give a gap of 3.56 eV. The holes lie in one valley at Γ.", "Over all their valleys, the conductivity mass is 2.69 mₑ along c, 8.13 along b and 15.1 along a, with a harmonic mean of 5.34. The density-of-states mass is 3.57 mₑ, and so the complexity factor is 0.5, which is that mass over the conductivity mass's harmonic mean in all three directions, both unrounded, to the power 3/2. Among the calculated states within 0.1 eV of the edge, the next band of its spin lies at least 0.03 eV lower at the same wavevector.", "The holes' edge is of the majority spin. The density-of-states mass is that of one band with both spins which would hold as many carriers. The masses are averaged over any magnetic domains, with the moments held in their order, which a real crystal may have lost at 300 K.", "HSE06 may put europium's filled 4f states too high, and so narrow the gap. The holes here may be theirs where a real crystal's aren't.", "Real carriers in bands so narrow often hop as small polarons, which are left out.", "The remaining notes are on the crystal's structure and ground state.", "Its Eu has a moment of about 6 μB, which marks it as trivalent, or nearly so. The real trivalent ion has no moment in its ground state, since its orbital moment, which is left out here, cancels its spin. r²SCAN+rVV10 also puts its one empty majority-spin 4f level at or just above the Fermi level, which closes any real gap or makes it far too narrow.", "The magnetic order is undecided, since the lowest states are too close to rank with confidence."], "on_the_method": {"known_error": "We have no test on magnets or on bands so narrow, and in our tests on 15 crystals without moments and with gaps over 1 eV, HSE06's electron masses were typically 10% from the measured ones, while holes' are less sure."}}, "run_times": {"this_property": ["HSE06 single point with band energies, 38 runs (50 atoms, 3×3×3 k-mesh, spin-polarised): from 14 min (bands at 8 k-points) to 45 min (bands at 7 k-points) on 16 vCPUs, summing to 14 h."]}}